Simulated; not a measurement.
{"formula": "Y3Au4Ga2", "space_group": "C2/m", "property": "Mössbauer parameters", "of": {"nucleus": "197Au"}, "method": {"name": "r²SCAN", "program": "dft", "known_error": "Those of linear gold(I) were 11 to 38% too small, and those of square-planar gold(III) up to 1.9 mm/s off, most of all where the measured one is near zero."}, "notes": ["Spin–orbit coupling is left out, which can move the gradients at and beside Au. In our tests it moved some heavy elements' by next to nothing, and Bi's in Bi₂Se₃ by over half.", "The line was fitted to shifts from −1.47 to +2.45 mm/s, so one outside that range may be further off."], "values": {"sites": {"Au1": {"isomer_shift_mm_per_s": null, "quadrupole_splitting_mm_per_s": 3.21, "Vzz_1e21_V_per_m2": 30.1, "asymmetry": 0.21, "Vzz_axis": "at 89° to its shortest bond (to Ga)"}, "Au2": {"isomer_shift_mm_per_s": null, "quadrupole_splitting_mm_per_s": 4.89, "Vzz_1e21_V_per_m2": 45.9, "asymmetry": 0.18, "Vzz_axis": "at 86° to its shortest bond (to Ga)"}}}, "structure": {"cell": {"a": 10.605, "b": 4.539, "c": 8.642, "beta": 114.95}, "sites": [["Y", "2a", 0, 0, 0], ["Y", "4i", 0.3488, 0, 0.3174], ["Au", "4i", 0.0799, 0, 0.4023], ["Au", "4i", 0.2834, 0, 0.9327], ["Ga", "4i", 0.3592, 0, 0.6879]], "relaxed_in": "r²SCAN", "starting_structure": "a calculated one from the Alexandria database"}, "ground_state": {"method": "r²SCAN", "program": "dft", "energy_above_hull_meV_per_atom": 30, "magnetic_order": "none"}, "notes_on_the_results": {"notes": ["The parameters are for atoms at rest. Velocities are for the γ ray of 77.3 keV. The splitting has the sign of eQVzz, for the ground level's tabulated quadrupole moment Q of +547 mb (Stone, IAEA, INDC(NDS)-0833, 2021). A site's number counts its element's sites in the structure's order.", "At Au1 the isomer shift comes out as +4.29 mm/s.", "At Au2 the isomer shift comes out as +5.17 mm/s.", "By Löwdin's projections in the DFT code, Au1's d orbitals hold 9.56 electrons, and dxy + dx²−y² − (dxz + dyz)/2 − dz² is −0.04, with z along the axis of Vzz; Au2's d orbitals hold 9.59 electrons, and dxy + dx²−y² − (dxz + dyz)/2 − dz² is −0.04, with z along the axis of Vzz. These counts move charge from anions to cations, so they compare only between sites with like neighbours, and to about 0.03 electron. A positive imbalance makes Vzz more positive, but uneven p orbitals, which aren't counted, often outweigh it.", "The isomer shift is against a source in Pt, from the density at the nucleus by a straight line that is fitted to the measured shifts of 12 sites. It misses those by nearly a fifth of their range, so the shift isn't given as a value."]}, "run_times": {"this_property": ["r²SCAN single point with electric field gradients (9 atoms, 2,268 k-points): 82 s on 16 vCPUs (Intel Xeon).", "r²SCAN single point with electric field gradients on a coarser k-mesh as a check (9 atoms, 960 k-points): 66 s on 4 vCPUs (Intel Xeon).", "r²SCAN single point (9 atoms, 480 k-points): 17 s on 16 vCPUs (AMD EPYC).", "Together these used 31 vCPU-minutes."]}}